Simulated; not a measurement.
{"formula": "Bi14O16(SO2)(SO4)4", "space_group": "C2", "property": "electric field gradients and quadrupole couplings", "method": {"name": "r²SCAN", "program": "dft", "known_error": "In our tests on 74 crystals, 83 quadrupole couplings of various elements lay typically 10% from the measured ones, and within 25% four times in five, though small ones can be far off."}, "notes": ["The gradients are for atoms at rest. Vzz is the tensor's principal value of largest size. A coupling is the size of eQVzz/h, for the isotope's tabulated quadrupole moment Q (Stone, IAEA, INDC(NDS)-0833, 2021, and for Bi arXiv:2503.19488). A site's number counts its element's sites in the structure's order. The gradients are calculated with harder PAW data than usual, which can change the gradients at elements other than Bi by about a tenth.", "Spin–orbit coupling is left out, which can move the gradients at and beside Bi. In our tests it moved some heavy elements' by next to nothing, and Bi's in Bi₂Se₃ by over half.", "The remaining notes are on the crystal's structure and ground state.", "The gap in r²SCAN is typically 20 to 30% too narrow, by our tests.", "With spin–orbit coupling a gap in r²SCAN is usually too narrow, so it needn't be nearer the real one than the gap without."], "caution": "Some of these results are doubtful; see the notes after them.", "values": {"sites": {"Bi1": {"Vzz_1e21_V_per_m2": -59.0, "asymmetry": 0.14, "Vzz_axis": "at 38° to its shortest bond (to O)", "isotope": "209Bi", "quadrupole_coupling_size_MHz": 602, "highest_NQR_line_MHz": 100}, "Bi2": {"Vzz_1e21_V_per_m2": -66.5, "asymmetry": 0.43, "Vzz_axis": "at 45° to its shortest bond (to O)", "isotope": "209Bi", "quadrupole_coupling_size_MHz": 679, "highest_NQR_line_MHz": 111}, "Bi3": {"Vzz_1e21_V_per_m2": -53.9, "asymmetry": 0.46, "Vzz_axis": "at 40° to its shortest bond (to O)", "isotope": "209Bi", "quadrupole_coupling_size_MHz": 550, "highest_NQR_line_MHz": 90.1}, "Bi4": {"Vzz_1e21_V_per_m2": -28.3, "asymmetry": 0.17, "Vzz_axis": "at 29° to its shortest bond (to O)", "isotope": "209Bi", "quadrupole_coupling_size_MHz": 289, "highest_NQR_line_MHz": 48.0}, "Bi5": {"Vzz_1e21_V_per_m2": -53.5, "asymmetry": 0.55, "Vzz_axis": "at 22° to its shortest bond (to O)", "isotope": "209Bi", "quadrupole_coupling_size_MHz": 546, "highest_NQR_line_MHz": 88.8}, "Bi6": {"Vzz_1e21_V_per_m2": -54.1, "asymmetry": 0.44, "Vzz_axis": "at 40° to its shortest bond (to O)", "isotope": "209Bi", "quadrupole_coupling_size_MHz": 552, "highest_NQR_line_MHz": 90.5}, "Bi7": {"Vzz_1e21_V_per_m2": -64.4, "asymmetry": 0.76, "Vzz_axis": "at 42° to its shortest bond (to O)", "isotope": "209Bi", "quadrupole_coupling_size_MHz": 657, "highest_NQR_line_MHz": 104}, "S1": {"Vzz_1e21_V_per_m2": -22.2, "asymmetry": 0.68, "isotope": "33S", "quadrupole_coupling_size_MHz": 37.3, "highest_NQR_line_MHz": 20.0}, "S2": {"Vzz_1e21_V_per_m2": 3.68, "asymmetry": 0.38, "isotope": "33S", "quadrupole_coupling_size_MHz": 6.17, "highest_NQR_line_MHz": 3.16}, "S3": {"Vzz_1e21_V_per_m2": 2.3, "asymmetry": 0.41, "isotope": "33S", "quadrupole_coupling_size_MHz": 3.85, "highest_NQR_line_MHz": 1.98}, "O1": {"Vzz_1e21_V_per_m2": 13.1, "asymmetry": 0.11, "isotope": "17O", "quadrupole_coupling_size_MHz": 8.12, "highest_NQR_line_MHz": 2.43}, "O2": {"Vzz_1e21_V_per_m2": 13.4, "asymmetry": 0.08, "isotope": "17O", "quadrupole_coupling_size_MHz": 8.31, "highest_NQR_line_MHz": 2.49}, "O3": {"Vzz_1e21_V_per_m2": 13.8, "asymmetry": 0.43, "isotope": "17O", "quadrupole_coupling_size_MHz": 8.53, "highest_NQR_line_MHz": 2.48}, "O4": {"Vzz_1e21_V_per_m2": -6.56, "asymmetry": 0.53, "isotope": "17O", "quadrupole_coupling_size_MHz": 4.06, "highest_NQR_line_MHz": 1.16}, "O5": {"Vzz_1e21_V_per_m2": -6.35, "asymmetry": 0.91, "isotope": "17O", "quadrupole_coupling_size_MHz": 3.93, "highest_NQR_line_MHz": 1.06}, "O6": {"Vzz_1e21_V_per_m2": 12.9, "asymmetry": 0.03, "isotope": "17O", "quadrupole_coupling_size_MHz": 8.0, "highest_NQR_line_MHz": 2.4}, "O7": {"Vzz_1e21_V_per_m2": 13.6, "asymmetry": 0.02, "isotope": "17O", "quadrupole_coupling_size_MHz": 8.44, "highest_NQR_line_MHz": 2.53}, "O8": {"Vzz_1e21_V_per_m2": -7.04, "asymmetry": 0.58, "isotope": "17O", "quadrupole_coupling_size_MHz": 4.36, "highest_NQR_line_MHz": 1.24}, "O9": {"Vzz_1e21_V_per_m2": -5.98, "asymmetry": 0.48, "isotope": "17O", "quadrupole_coupling_size_MHz": 3.7, "highest_NQR_line_MHz": 1.07}, "O10": {"Vzz_1e21_V_per_m2": 13.3, "asymmetry": 0.23, "isotope": "17O", "quadrupole_coupling_size_MHz": 8.25, "highest_NQR_line_MHz": 2.45}, "O11": {"Vzz_1e21_V_per_m2": 13.2, "asymmetry": 0.04, "isotope": "17O", "quadrupole_coupling_size_MHz": 8.16, "highest_NQR_line_MHz": 2.45}, "O12": {"Vzz_1e21_V_per_m2": 12.8, "asymmetry": 0.16, "isotope": "17O", "quadrupole_coupling_size_MHz": 7.91, "highest_NQR_line_MHz": 2.36}, "O13": {"Vzz_1e21_V_per_m2": 13.4, "asymmetry": 0.29, "isotope": "17O", "quadrupole_coupling_size_MHz": 8.32, "highest_NQR_line_MHz": 2.46}, "O14": {"Vzz_1e21_V_per_m2": 6.94, "asymmetry": 0.97, "isotope": "17O", "quadrupole_coupling_size_MHz": 4.29, "highest_NQR_line_MHz": 1.14}, "O15": {"Vzz_1e21_V_per_m2": -6.34, "asymmetry": 0.5, "isotope": "17O", "quadrupole_coupling_size_MHz": 3.92, "highest_NQR_line_MHz": 1.13}, "O16": {"Vzz_1e21_V_per_m2": -4.84, "asymmetry": 0.32, "isotope": "17O", "quadrupole_coupling_size_MHz": 2.99, "highest_NQR_line_MHz": 0.88}, "O17": {"Vzz_1e21_V_per_m2": 6.61, "asymmetry": 0.72, "isotope": "17O", "quadrupole_coupling_size_MHz": 4.09, "highest_NQR_line_MHz": 1.13}}}, "structure": {"cell": {"a": 21.982, "b": 5.696, "c": 14.94, "beta": 119.12}, "sites": [["Bi", "4c", 0.0084, 0, 0.2019], ["Bi", "4c", 0.0377, 0.5003, 0.3887], ["Bi", "4c", 0.1345, -0.0134, 0.0758], ["Bi", "4c", 0.1459, 0.4237, 0.2573], ["Bi", "4c", 0.1828, 0.9006, 0.4671], ["Bi", "4c", 0.2103, 0.4639, 0.6511], ["Bi", "4c", 0.239, 0.0021, 0.8634], ["S", "2a", 0, 0.7089, 0], ["S", "4c", 0.0922, 0.0084, 0.6221], ["S", "4c", 0.14, 0.51, 0.8852], ["O", "4c", 0.0642, 0.5459, 0.8237], ["O", "4c", 0.0607, 1.079, 0.685], ["O", "4c", 0.065, 0.5538, 0.0659], ["O", "4c", 0.0698, 0.2639, 0.3119], ["O", "4c", 0.0704, 0.7664, 0.3171], ["O", "4c", 0.0719, 0.772, 0.5802], ["O", "4c", 0.0798, 0.1845, 0.5423], ["O", "4c", 0.0972, 0.0662, 0.1805], ["O", "4c", 0.1475, 0.5447, 0.4857], ["O", "4c", 0.1703, 0.6885, 0.971], ["O", "4c", 0.1566, 0.2745, 0.9345], ["O", "4c", 0.1752, 0.5415, 0.8237], ["O", "4c", 0.1718, 0.0075, 0.6895], ["O", "4c", 0.2093, 0.7534, 0.1821], ["O", "4c", 0.2026, 0.2628, 0.1725], ["O", "4c", 0.2298, 0.2216, 0.3831], ["O", "4c", 0.2332, 0.7292, 0.395]], "relaxed_in": "r²SCAN", "starting_structure": "a calculated one from the Open Quantum Materials Database"}, "ground_state": {"method": "r²SCAN", "program": "dft", "energy_above_hull_meV_per_atom": 31, "magnetic_order": "none"}, "notes_on_the_results": {"notes": ["By Löwdin's projections, Bi1's p orbital along the axis of Vzz holds 0.70 electrons, and the two across it 0.53 each on average; Bi2's p orbital along the axis of Vzz holds 0.66 electrons, and the two across it 0.47 each on average; Bi7's p orbital along the axis of Vzz holds 0.64 electrons, and the two across it 0.47 each on average. These counts move charge from anions to cations, so they compare only between sites with like neighbours, and to about 0.03 electron. In our tests an imbalance of under 0.2 electron followed the gradient poorly.", "Where the asymmetry is near 1, Vzz's sign and axis say little.", "The remaining notes are on the crystal's structure and ground state.", "The crystal's relaxation moved far from the starting structure.", "The ground state's band edges weren't searched for again with spin–orbit coupling, so its gap with that may be too wide."]}, "run_times": {"this_property": ["r²SCAN single point with electric field gradients (53 atoms, 54 k-points, 800 eV cutoff): 2.9 min on 16 vCPUs (AMD EPYC).", "r²SCAN single point (53 atoms, 54 k-points): 86 s on 16 vCPUs (AMD EPYC).", "Together these used 69 vCPU-minutes."]}}